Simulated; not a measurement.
{"film": "Ru", "face": "Ru(0001)", "precursor": "Ru(dmbd)(CO)3", "co_reactants": ["O2", "H2"], "abbreviations": {"dmbd": "2,3-dimethylbutadiene, C6H10"}, "about": "A calculated cycle of thermal atomic layer deposition (ALD), in growth on one face of the film itself, so it says nothing of nucleation on another material. Its values are calculated, and use a measurement only where they say so. The precursor and the process may never have been tried, and volatility wasn't calculated. * marks an adsorbed species, (g) a gas and (s) a solid. Formulas show which atoms are joined, and no multiple bonds.", "caveat": "In rev-vdW-DF2's tests of this slab with Cl, CO and an adatom, a finer k-mesh than the energies' moved an energy of adsorption by up to 0.01 eV (0.5%), a wider cell (where the site was the same) by 0.01 eV (0.6%), and more held layers by 0.07 eV (3.3%), where the percentages are of those energies' mean size.", "series": ["Thermal ALD on Ru(0001) with O2 and then H2, in which the metal's precursor changes", "Thermal ALD on Ru(0001) from Ru(dmbd)(CO)3, in which the co-reactant changes", "Thermal ALD from Ru(dmbd)(CO)3 and O2 and then H2, in which the film or its face changes"], "conditions": "Ru(dmbd)(CO)3 at 10 Pa for 2 s, then O2 at 100 Pa for 10 s, then H2 at 100 Pa for 10 s, each followed by 5 s in vacuum.", "method": {"slab": "The slab was cut from the crystal at rev-vdW-DF2's lattice (a = 2.711, c = 4.276 Å), and is 6.4 Å thick, with its lowest 50% of atoms held.", "dft": "Plane-wave PAW DFT in our DFT code. Each adsorbed fragment and each step was calculated alone on a slab about 11 to 14 Å wide. Learned potentials proposed poses and paths, and rev-vdW-DF2 gave the structures and the adsorbates' harmonic vibrations. r²SCAN+rVV10, optB88-vdW and RPBE are single points on those. optB88-vdW is close kin to rev-vdW-DF2, so their agreement shows little. RPBE has no dispersion, and can leave a molecule unbound on those structures, which acts as a false barrier to its landing, so its kinetics means little for bulky precursors.", "network": "The steps were listed by rule: the loss of each ligand, the scissions of small fragments, chosen transfers of H and of ligands, and the ways to volatile products. A step outside that list may be faster. A metal complex or silane that any of our cycles doses is taken only in the pose in which it lands, even where a step makes it on the face. Some have a form that is lower by 0.2 to about 2 eV, so such a step can be far too slow. A larger ligand breaks down only by the one or two routes that a rough search with the learned potential PET-MAD found easiest, and takes H in one order. That choice matters: for one Ru precursor, adding other cycles' carbon fragments cut the growth 7 to 600 times, and the precursor's own deposition thousands of times.", "rates": "Harmonic transition-state theory, on the adsorbates' own modes less a saddle's lowest, with those under 50 cm⁻¹ raised to that, and ideal gases with their full entropy. There's no tunnelling, and equivalent paths count once. Diffusion and a molecule's landing in its adsorbed state are assumed to have no barrier. An atom joins or leaves a solid, with no barrier, as a bare adatom. On a flat face a lone one usually lies well above the solid, so the last ligand may leave more easily at a real step or island. A metal atom can also do so with one of the face's O, as at a kink, and in a further run with one halogen. Either can give etching, which may or may not be real. Where DFT's layers of a compound film's own elements, or of Al or Zn, gather into islands, atoms also pass straight between those and the solids, which can speed etching as well as growth, though a step's values are a lone adatom's. Other atoms first have to leave theirs.", "simulation": "Our own mean-field rate equations, with 15 sites a nm² and nothing fitted to measurements, ran from the clean face for up to 100 cycles. Residues can go on building up for thousands, so even a growth that isn't marked as still changing may later fall, or stop. By-products never return, one with a metal, Si or B but no C or H leaves no faster than its vapour pressure in that functional allows (where it isn't also a reactant, and the calculated solids and 100 Pa of O2 can make it up; RPBE's is often many powers of ten above the others', and can give false etching), and the face keeps its structure. In a cycle, residues stay on top and block the face, and a solid that their chemical potentials favour is only noted. The precursor was also run by itself, on the steps that all its cycles on this face share, and once more with its metal's carbides, nitrides, oxides and phosphides free to grow and one atomic layer of the film within reach. Any carbon of its own can also become graphite, with no barrier, in a third such run, and in no other. In those three its own O, and its N except on a nitride, are crowded as its other fragments are. No other solid has a surface of its own, so the model can miss the growth of an oxide that ends a real window. The cycles ended sooner only where they repeated exactly, or were very slow to integrate. Any others are marked as still changing if their deposit varied by over 5% plus 0.005 atoms a nm² in the last 30, unless they swing. A swing's mean can depend on the time steps. Bare foreign adatoms that are under 1e-20 a site name no solid, unless the face also holds islands of them, or bare carbon chains.", "crowding": "A fragment's binding weakens as in DFT's layers of it, or of one with the same two or more atoms other than H, and steeply beyond the densest, which a small cell can make too sharp for a large ligand. Any other, and NH3, is raised by the layer's spreading pressure times its van der Waals footprint, and if it's volatile by at most its binding. Any attraction in DFT's layers is left out, unless single atoms gather into islands. A gas with a calculated vapour pressure counts as volatile above 1e-4 Pa, a sharp switch that can itself start or stop the growth. Only this cycle's own layers lend their curves, so another cycle on this face may crowd the same fragment differently. A molecule that may lie on top of the layer takes almost no room, so one that evaporates slowly can pile up past a layer. A metal complex's saddle is raised as its reactants are, and any other by the mean of its two sides. There are no hydrogen bonds between unlike species, so NH3 and H2O are hindered too much. In 5678 of our rev-vdW-DF2 calculations of a fragment or a saddle in a layer of another, made after this rule was chosen, the mean rise was 0.52 eV, and 0.80 eV by this rule, whose mean error was 0.50 eV (77% of the rises' mean size). 40% of those layers were of O, CO, Cl or F, and 75% on pure metals. A full layer can jam, since a step's products need their whole size in it, which can give a false lack of growth. Growth can be very sensitive to those sizes: making one residue 7% smaller cut one cycle's a hundredfold, and giving fragments that differ only in H their own sizes, in place of one, moved some onsets by over 200 K, in several functionals alike. The model also assumes that H crowds only H, that bare metal atoms crowd only each other, that a co-reactant's own O, N, halogen, Si, B, Al or Zn species crowd only each other (but for O beside a halide or oxide precursor), and that all the rest crowd each other. In DFT's layers those groups do crowd each other. The assumption stands in for a real layer's defects and for reactions on top of it, so the groups' amounts can add up to more than a real face holds. One further run has a single group. Where a layer was calculated in two cells, and its lone fragment binds more strongly in the wider one than in the narrower, that gain is left out, as is any smaller repulsion."}, "checks_against_measurements": ["This model missed our pass mark against published processes (70% of each outcome right, and temperatures within 50 K, better than guessing their median and 75% in order). So did an earlier version, whose cases guided its changes. It ran at its own doses, on flat faces, and is fitted to no case, but wasn't built blind to any. Growth counted, self-limited or not, at any temperature that the paper tried, unless one foreign solid stayed favoured. The figures are rev-vdW-DF2's. Its new cases are too few for a pass. Of 6 processes that grew the metal, it grew it in 3, but all of those are just old cases with one more dose. In 6 that grew an oxide or a nitride, it grew no metal, but nothing else either. For 7 precursors, its temperatures of decomposition were a mean 219 K from the published ones (42% of the absolute temperature; +162 K with its sign), or 120 K (23%; +40 K) if their carbon can become graphite, against 85 K for guessing their median. Many of the published ones are only upper bounds, and one is disputed. On the old cases, which are no test of the changes, it grew the metal in 19 of the 24 that did (RPBE in 4, and rev-vdW-DF2 in 2 if every adsorbate crowds every other), and wrongly in 3 of the 11 that didn't. It was off by 78 K (16%; +58 K) in 18 lowest reported temperatures of growth, against 47 K for guessing, and by 267 K (50%; +255 K) in 8 of decomposition, or 126 K (24%; +37 K) with graphite, against 86 K. Temperatures outside 50 to 650 °C count as those ends, and without graphite 9 of the 15 precursors didn't decompose below 650 °C. Most of the processes that grew the metal burn the ligands of Ru, Rh or Ir, and none confirms the model's growth from a chloride, or of a silicide or an aluminide.", "Against the tabulated enthalpies of 26 whole reactions of 12 precursors (halides, carbonyls and RuO₄), for each molecule of precursor, the mean absolute error was 1.57 eV (47% of the mean size) in rev-vdW-DF2, 1.59 (47%) in r²SCAN+rVV10, 1.94 (57%) in optB88-vdW and 1.76 (52%) in RPBE. Every one was too far uphill in every method, so the methods' spread doesn't show this error. VASP repeated three of them in all but RPBE, and was a further 0.05 to 0.36 eV uphill (2% to 13% of the error). In rev-vdW-DF2, 93 differences between them of over 0.3 eV (5.1 on average) were 15% off, and 95% had the right sign. So rev-vdW-DF2 missed our pass mark (0.5 eV and 15%). For 3 that burn two precursors' ligands, the mean absolute error was 5.53 eV (8.9% of the mean size) in rev-vdW-DF2, 4.46 (7.1%) in r²SCAN+rVV10, 5.67 (9.1%) in optB88-vdW and 4.88 (7.8%) in RPBE. So rev-vdW-DF2 missed our pass mark (the same).", "Against 15 barriers of small molecules on Ru, Rh, Ir and NiAl, derived from measurements (three are those of functionals that match molecular beams, one of them RPBE), the mean absolute error was 0.41 eV (46% of the mean size) in rev-vdW-DF2, 0.50 (55%) in r²SCAN+rVV10, 0.35 (39%) in optB88-vdW and 0.16 (18%) in RPBE. On average rev-vdW-DF2 put the 7 from the gas 0.56 eV (77%) too low, the 5 splittings on the surface 0.29 eV (31%) too low and the 3 recombinations 0.28 eV (22%) too high. In rev-vdW-DF2, 29 differences between them of over 0.2 eV (0.87 on average) were 58% off, and 86% had the right sign. So rev-vdW-DF2 missed our pass mark (0.2 eV and 25%, with differences under 50% off and 85% right in sign). RPBE met it. Trends between faces are barely tested. No measured case had a halogen, a precursor or a large ligand, or was on Mo or a silicide.", "Against 9 binding energies of H, O and small molecules on Ru, Rh and Ir, derived from measurements, the mean absolute error was 0.33 eV (29% of the mean size) in rev-vdW-DF2, 0.49 (43%) in r²SCAN+rVV10, 0.33 (29%) in optB88-vdW and 0.29 (25%) in RPBE. In rev-vdW-DF2, all of them were too strong. RPBE's error is mostly that of NH₃ and two alkanes, which it binds too weakly or not at all. In rev-vdW-DF2, 7 differences between them of over 0.2 eV (0.61 on average) were 25% off, and 100% had the right sign. So rev-vdW-DF2 missed our pass mark (0.2 eV and 25%, with differences under 50% off and 85% right in sign). Trends between faces are barely tested. No measured case had a halogen, a precursor or a large ligand, or was on Mo or a compound."], "this_network": {"fragments": 88, "steps": {"with a saddle": 152, "with no saddle on their lowest proposed path": 5, "with an estimated top": 5}, "layers": 11}, "how_steps_are_given": "Each functional's list is the reaction energy and the barrier (electronic, in eV), and log10 of the rate constant per second at 200, 300 and 400 °C. All are for the bare face, and count from reactants that lie apart, so crowding changes them. A rate is the constant times each reactant's coverage, and a landing's is for one site at its dose's pressure. The bonds and the prefactor are rev-vdW-DF2's, and the prefactor goes with the electronic barrier at 300 °C. The lists of fastest steps rank only scissions, chosen transfers and desorption, and not additions or most other reverse steps, which may be faster.", "cycle": {"simulation": "rev-vdW-DF2's at 300 °C", "outcome": "self-limited growth", "its last cycle's balance for each Ru atom, to two figures, without traces but with side reactions, which an endless supply of gas can make huge": "Ru(dmbd)(CO)3(g) + 8.1 O2(g) → Ru(s) + 5.9 CO2(g) + 3.1 CO(g) + 0.74 H2(g) + 4.3 H2O(g)", "route": "One closed route along that cycle's net flows, for one unit of Ru. Others run beside it, so its net reaction needn't be the balance. On balance this route takes up no H2.", "net": {"reaction": "Ru(dmbd)(CO)3(g) + 17/2 O2(g) → Ru(s) + 6 CO2(g) + 3 CO(g) + 5 H2O(g)", "electronic energy, and free energy at 200, 300 and 400 °C with each gas at 1 bar, in eV": {"rev-vdW-DF2": [-32.28, -35.12, -35.72, -36.31], "r²SCAN+rVV10": [-31.72, -34.56, -35.16, -35.75], "optB88-vdW": [-32.28, -35.13, -35.73, -36.32], "RPBE": [-32.06, -34.9, -35.5, -36.09]}, "agreement": "The functionals agree on the sign at 300 °C, where they differ by up to 0.57 eV, or 2% of its mean size.", "by_other_methods": {"about": "Enthalpy at 298 K, partly from measurement. The gases and the solid's free atoms are in each method, in Gaussians, with rev-vdW-DF2's vibrations. The atoms condense by their elements' measured enthalpies of sublimation (CRC Handbook, 2000), and a compound forms from its elements in rev-vdW-DF2. It has no spin–orbit coupling, whose lowering of a heavy atom would put deposition further downhill. No rate or simulation uses it. Against the tabulated enthalpies of 12 reductions of gaseous halides and oxides by H₂, the mean absolute error was 0.46 eV (20% of the mean size) in ωB97M-V, 0.55 (23%) in ωB97M(2) and 0.35 (15%) in CCSD(T). So ωB97M-V missed our pass mark (0.5 eV and 15%). On the 26 reactions by which the slabs' methods were checked, the mean absolute error was 0.72 eV (21% of the mean size) in ωB97M-V, 0.85 (25%) in ωB97M(2) and 0.32 (9.4%) in CCSD(T). On the 3 that burn ligands, the mean absolute error was 1.68 eV (2.7% of the mean size) in ωB97M-V, 1.68 (2.7%) in ωB97M(2) and 0.32 (2.1%) in CCSD(T) (on the 1 that gave a value). No scored case had Rh or Ir.", "enthalpy_at_25_°C_eV": {"CCSD(T)": -35.46, "ωB97M-V": -35.25, "ωB97M(2)": -34.48}}}, "doses": [{"dose": "Ru(dmbd)(CO)3", "sum": "Ru(dmbd)(CO)3(g) → Ru(s) + CH2C(C)C(C)CH2* + 3 CO(g) + 3 H2(g)", "steps": [{"step": "Ru(dmbd)(CO)3(g) → Ru(dmbd)(CO)3*", "rev-vdW-DF2": [-3.77, 0.0, 3.7, 3.7, 3.6], "r²SCAN+rVV10": [-4.39, 0.0, 3.7, 3.7, 3.6], "optB88-vdW": [-3.63, 0.0, 3.7, 3.7, 3.6], "RPBE": [-0.92, 0.0, 3.7, 3.7, 3.6]}, {"step": "Ru(dmbd)(CO)3* → Ru(CH3C(CH)C(CH2)CH3)(CO)3* + H*", "note": "Its top is the highest of several saddles.", "rev-vdW-DF2": [-0.33, 0.28, 12.8, 12.9, 13.0], "r²SCAN+rVV10": [-0.41, 0.17, 13.0, 13.1, 13.1], "optB88-vdW": [-0.18, 0.41, 11.4, 11.7, 12.0], "RPBE": [-0.36, 0.57, 9.6, 10.3, 10.8], "bonds_at_the_saddle": "C–H 1.59 Å", "log10_prefactor": 15.3}, {"step": "Ru(CH3C(CH)C(CH2)CH3)(CO)3* → Ru(CO)3* + CH3C(CH)C(CH2)CH3*", "rev-vdW-DF2": [-0.63, 0.07, 11.8, 12.0, 12.1], "r²SCAN+rVV10": [-0.69, 0.11, 11.4, 11.6, 11.8], "optB88-vdW": [-0.53, 0.0, 12.7, 12.7, 12.7], "RPBE": [-0.53, 0.0, 13.0, 13.1, 13.1], "bonds_at_the_saddle": "Ru–C 2.80 Å", "log10_prefactor": 12.6}, {"step": "CH3C(CH)C(CH2)CH3* → CH3C(C)C(CH2)CH3* + H*", "rev-vdW-DF2": [-0.33, 0.25, 11.4, 11.7, 12.0], "r²SCAN+rVV10": [-0.37, 0.25, 11.4, 11.8, 12.0], "optB88-vdW": [-0.31, 0.27, 11.2, 11.6, 11.8], "RPBE": [-0.33, 0.25, 11.4, 11.7, 12.0], "bonds_at_the_saddle": "C–H 1.59 Å", "log10_prefactor": 13.9}, {"step": "CH3C(C)C(CH2)CH3* → CH3C(C)C(CH)CH3* + H*", "rev-vdW-DF2": [-0.56, 0.18, 12.2, 12.4, 12.5], "r²SCAN+rVV10": [-0.62, 0.16, 12.5, 12.6, 12.7], "optB88-vdW": [-0.47, 0.27, 11.3, 11.6, 11.9], "RPBE": [-0.53, 0.21, 11.9, 12.1, 12.3], "bonds_at_the_saddle": "C–H 1.49 Å", "log10_prefactor": 14.0}, {"step": "CH3C(C)C(CH)CH3* → CH3C(C)C(C)CH3* + H*", "rev-vdW-DF2": [-0.27, 0.3, 11.0, 11.4, 11.7], "r²SCAN+rVV10": [-0.29, 0.31, 10.9, 11.3, 11.6], "optB88-vdW": [-0.24, 0.33, 10.6, 11.1, 11.4], "RPBE": [-0.27, 0.3, 10.9, 11.4, 11.7], "bonds_at_the_saddle": "C–H 1.59 Å", "log10_prefactor": 14.0}, {"step": "CH3C(C)C(C)CH3* → CH3C(C)C(C)CH2* + H*", "rev-vdW-DF2": [-0.09, 0.78, 6.2, 7.3, 8.2], "r²SCAN+rVV10": [-0.2, 0.73, 6.6, 7.7, 8.5], "optB88-vdW": [0.01, 0.88, 5.0, 6.4, 7.4], "RPBE": [0.14, 0.99, 3.9, 5.5, 6.6], "bonds_at_the_saddle": "C–H 1.47 Å", "log10_prefactor": 14.2}, {"step": "CH3C(C)C(C)CH2* → CH2C(C)C(C)CH2* + H*", "rev-vdW-DF2": [-0.02, 0.9, 4.7, 6.1, 7.1], "r²SCAN+rVV10": [-0.12, 0.86, 5.1, 6.4, 7.4], "optB88-vdW": [0.08, 1.0, 3.7, 5.3, 6.4], "RPBE": [0.23, 1.12, 2.4, 4.2, 5.5], "bonds_at_the_saddle": "C–H 1.45 Å", "log10_prefactor": 14.0}, {"step": "Ru(CO)3* → Ru(CO)2* + CO*", "note": "Its top isn't a converged saddle, but is held where a learned potential's was.", "rev-vdW-DF2": [-0.11, 0.21, 11.0, 11.3, 11.6], "r²SCAN+rVV10": [-0.18, 0.24, 10.7, 11.1, 11.4], "optB88-vdW": [-0.08, 0.23, 10.8, 11.2, 11.5], "RPBE": [-0.05, 0.26, 10.4, 10.9, 11.2], "log10_prefactor": 13.2}, {"step": "Ru(CO)2* → Ru(CO)* + CO*", "rev-vdW-DF2": [0.18, 0.41, 9.1, 9.9, 10.5], "r²SCAN+rVV10": [0.25, 0.51, 8.0, 9.0, 9.7], "optB88-vdW": [0.07, 0.33, 10.0, 10.6, 11.1], "RPBE": [-0.23, 0.13, 12.1, 12.4, 12.6], "bonds_at_the_saddle": "Ru–O 3.27 Å", "log10_prefactor": 13.5}, {"step": "Ru(CO)* → Ru* + CO*", "rev-vdW-DF2": [-0.19, 0.27, 10.0, 10.5, 10.9], "r²SCAN+rVV10": [-0.21, 0.27, 9.9, 10.5, 10.8], "optB88-vdW": [-0.22, 0.26, 10.1, 10.5, 10.9], "RPBE": [-0.22, 0.31, 9.6, 10.2, 10.6], "bonds_at_the_saddle": "Ru–C 2.84 Å", "log10_prefactor": 12.9}, {"step": "CO* → CO(g)", "times": "3", "rev-vdW-DF2": [2.03, 2.03, -5.3, -1.7, 0.8], "r²SCAN+rVV10": [2.22, 2.22, -7.3, -3.4, -0.6], "optB88-vdW": [1.99, 1.99, -4.8, -1.3, 1.1], "RPBE": [1.65, 1.65, -1.2, 1.7, 3.7], "log10_prefactor": 16.2}, {"step": "2 H* → H2*, with no saddle by assumption", "times": "3", "note": "Many starts of H2* fell apart as they relaxed on the learned potential PET-MAD, so the simulation lets it split and rejoin with no saddle, beside any path that has one. DFT didn't test that.", "reaction_energy_eV": {"rev-vdW-DF2": 0.71, "r²SCAN+rVV10": 0.77, "optB88-vdW": 0.67, "RPBE": 0.66}}, {"step": "H2* → H2(g)", "times": "3", "rev-vdW-DF2": [0.52, 0.52, 9.1, 9.9, 10.5], "r²SCAN+rVV10": [0.69, 0.69, 7.3, 8.5, 9.3], "optB88-vdW": [0.44, 0.44, 9.9, 10.6, 11.1], "RPBE": [0.28, 0.28, 11.6, 12.0, 12.3], "log10_prefactor": 14.5}, {"step": "Ru* → Ru(s)", "reaction_energy_eV": {"rev-vdW-DF2": -1.34, "r²SCAN+rVV10": -1.37, "optB88-vdW": -1.26, "RPBE": -1.24}}]}, {"dose": "O2", "sum": "CH2C(C)C(C)CH2* + 17/2 O2(g) → 6 CO2(g) + 2 H2(g) + 5 O*", "steps": [{"step": "O2(g) → O2*", "times": "17/2", "rev-vdW-DF2": [-1.0, 0.0, 5.2, 5.1, 5.1], "r²SCAN+rVV10": [-0.82, 0.0, 5.2, 5.1, 5.1], "optB88-vdW": [-1.02, 0.0, 5.2, 5.1, 5.1], "RPBE": [-0.36, 0.0, 5.2, 5.0, 4.7]}, {"step": "O2* → 2 O*, with no saddle by assumption", "times": "17/2", "note": "Many starts of O2* fell apart as they relaxed on the learned potential PET-MAD, so the simulation lets it split and rejoin with no saddle, beside any path that has one. DFT didn't test that.", "reaction_energy_eV": {"rev-vdW-DF2": -5.12, "r²SCAN+rVV10": -5.59, "optB88-vdW": -5.11, "RPBE": -4.73}}, {"step": "CH2C(C)C(C)CH2* + O* → CH2C(C)C(C)CH2O*", "rev-vdW-DF2": [1.21, 1.69, -4.7, -1.6, 0.6], "r²SCAN+rVV10": [1.38, 1.95, -7.5, -3.9, -1.3], "optB88-vdW": [1.19, 1.63, -4.1, -1.1, 1.0], "RPBE": [1.18, 1.66, -4.4, -1.3, 0.8], "bonds_at_the_saddle": "C–O 1.99 Å", "log10_prefactor": 13.3}, {"step": "CH2C(C)C(C)CH2O* → CH2C(C)C(C)CHO* + H*", "rev-vdW-DF2": [-0.28, 0.91, 5.0, 6.4, 7.5], "r²SCAN+rVV10": [-0.37, 0.9, 5.0, 6.5, 7.5], "optB88-vdW": [-0.18, 1.0, 4.0, 5.6, 6.7], "RPBE": [-0.22, 1.03, 3.7, 5.3, 6.5], "bonds_at_the_saddle": "C–H 1.59 Å", "log10_prefactor": 14.4}, {"step": "CH2C(C)C(C)CHO* → CH2C(C)C(C)CO* + H*", "rev-vdW-DF2": [0.16, 0.79, 6.8, 8.1, 9.0], "r²SCAN+rVV10": [0.16, 0.87, 6.0, 7.4, 8.4], "optB88-vdW": [0.19, 0.79, 6.9, 8.1, 9.0], "RPBE": [-0.05, 0.58, 9.0, 9.9, 10.5], "bonds_at_the_saddle": "C–H 1.56 Å", "log10_prefactor": 15.0}, {"step": "CH2C(C)C(C)CO* → CH2C(C)CC* + CO*", "rev-vdW-DF2": [-0.51, 0.65, 6.9, 8.1, 8.9], "r²SCAN+rVV10": [-0.61, 0.71, 6.3, 7.5, 8.4], "optB88-vdW": [-0.54, 0.61, 7.3, 8.4, 9.1], "RPBE": [-0.62, 0.71, 6.3, 7.5, 8.4], "bonds_at_the_saddle": "C–C 2.05 Å", "log10_prefactor": 13.8}, {"step": "CH2C(C)CC* → CH2CCC* + C*", "rev-vdW-DF2": [-0.16, 1.26, 0.9, 3.1, 4.7], "r²SCAN+rVV10": [-0.24, 1.39, -0.6, 1.9, 3.7], "optB88-vdW": [-0.17, 1.22, 1.3, 3.5, 5.0], "RPBE": [-0.15, 1.09, 2.7, 4.6, 6.0], "bonds_at_the_saddle": "C–C 1.91 Å", "log10_prefactor": 14.2}, {"step": "CH2CCC* → CHCCC* + H*", "rev-vdW-DF2": [-0.12, 0.62, 8.1, 9.0, 9.7], "r²SCAN+rVV10": [-0.19, 0.59, 8.4, 9.3, 9.9], "optB88-vdW": [-0.02, 0.71, 7.1, 8.2, 9.0], "RPBE": [0.0, 0.72, 7.0, 8.1, 8.9], "bonds_at_the_saddle": "C–H 1.50 Å", "log10_prefactor": 14.5}, {"step": "CHCCC* → CHC* + C2*", "rev-vdW-DF2": [-0.2, 1.25, -0.1, 2.2, 3.7], "r²SCAN+rVV10": [-0.32, -0.2, 2.0, 3.6], "optB88-vdW": [-0.15, 1.34, -1.0, 1.4, 3.1], "RPBE": [-0.18, 1.29, -0.4, 1.9, 3.5], "bonds_at_the_saddle": "C–C 1.91 Å", "log10_prefactor": 13.2}, {"step": "CHC* + O* → CHCO*", "rev-vdW-DF2": [0.84, 2.14, -9.6, -5.6, -2.8], "r²SCAN+rVV10": [0.98, 2.37, -12.0, -7.6, -4.5], "optB88-vdW": [0.85, 2.1, -9.2, -5.3, -2.5], "RPBE": [0.65, 2.05, -8.7, -4.9, -2.2], "bonds_at_the_saddle": "C–O 1.81 Å", "log10_prefactor": 13.2}, {"step": "CHCO* → CO* + CH*", "rev-vdW-DF2": [-0.89, 0.36, 10.0, 10.6, 11.1], "r²SCAN+rVV10": [-0.95, 0.43, 9.3, 10.1, 10.6], "optB88-vdW": [-0.99, 0.34, 10.2, 10.8, 11.3], "RPBE": [-1.11, 0.26, 11.1, 11.5, 11.9], "bonds_at_the_saddle": "C–C 1.74 Å", "log10_prefactor": 13.8}, {"step": "C2* + O* → CCO*", "rev-vdW-DF2": [0.15, 2.1, -9.1, -5.2, -2.5], "r²SCAN+rVV10": [0.38, 2.34, -11.6, -7.3, -4.2], "optB88-vdW": [0.06, 2.11, -9.2, -5.3, -2.5], "RPBE": [-0.3, 2.02, -8.3, -4.5, -1.9], "bonds_at_the_saddle": "C–O 1.78 Å", "log10_prefactor": 13.3}, {"step": "CCO* → CO* + C*", "rev-vdW-DF2": [-0.63, 0.38, 9.0, 9.6, 10.0], "r²SCAN+rVV10": [-0.81, 0.31, 9.7, 10.2, 10.6], "optB88-vdW": [-0.62, 0.43, 8.4, 9.2, 9.7], "RPBE": [-0.59, 0.44, 8.4, 9.1, 9.6], "bonds_at_the_saddle": "C–C 1.76 Å", "log10_prefactor": 13.0}, {"step": "CH* → C* + H*", "rev-vdW-DF2": [0.05, 0.84, 5.2, 6.6, 7.6], "r²SCAN+rVV10": [-0.04, 0.82, 5.4, 6.8, 7.8], "optB88-vdW": [0.11, 0.9, 4.6, 6.1, 7.2], "RPBE": [0.12, 0.9, 4.7, 6.2, 7.2], "bonds_at_the_saddle": "C–H 1.62 Å", "log10_prefactor": 14.1}, {"step": "C* + O* → CO*", "times": "3", "rev-vdW-DF2": [0.25, 2.28, -10.4, -6.1, -3.2], "r²SCAN+rVV10": [0.44, 2.51, -12.7, -8.1, -4.8], "optB88-vdW": [0.18, 2.3, -10.6, -6.3, -3.3], "RPBE": [-0.21, 2.21, -9.6, -5.5, -2.6], "bonds_at_the_saddle": "C–O 1.77 Å", "log10_prefactor": 13.9}, {"step": "CO* + O* → CO2*", "times": "6", "rev-vdW-DF2": [1.39, 1.67, -4.9, -1.8, 0.4], "r²SCAN+rVV10": [1.45, 1.85, -6.7, -3.3, -0.9], "optB88-vdW": [1.46, 1.68, -5.0, -1.9, 0.3], "RPBE": [1.5, 1.68, -4.9, -1.8, 0.3], "bonds_at_the_saddle": "O–C 1.69 Å", "log10_prefactor": 12.9}, {"step": "CO2* → CO2(g)", "times": "6", "rev-vdW-DF2": [0.5, 0.5, 10.9, 11.8, 12.4], "r²SCAN+rVV10": [0.74, 0.74, 8.3, 9.7, 10.6], "optB88-vdW": [0.45, 0.45, 11.4, 12.2, 12.8], "RPBE": [-0.37, 0.0, 13.0, 13.1, 13.1], "log10_prefactor": 16.2}, {"step": "2 H* → H2*, with no saddle by assumption", "times": "2", "values": "as above"}, {"step": "H2* → H2(g)", "times": "2", "values": "as above"}]}, {"dose": "H2", "sum": "5 H2(g) + 5 O* → 5 H2O(g)", "steps": [{"step": "H2(g) → H2*", "times": "5", "rev-vdW-DF2": [-0.52, 0.0, 5.8, 5.7, 5.7], "r²SCAN+rVV10": [-0.69, 0.0, 5.8, 5.7, 5.7], "optB88-vdW": [-0.44, 0.0, 5.8, 5.7, 5.7], "RPBE": [-0.28, 0.0, 5.8, 5.7, 5.7]}, {"step": "H2* → 2 H*, with no saddle by assumption", "times": "5", "note": "Many starts of H2* fell apart as they relaxed on the learned potential PET-MAD, so the simulation lets it split and rejoin with no saddle, beside any path that has one. DFT didn't test that.", "reaction_energy_eV": {"rev-vdW-DF2": -0.71, "r²SCAN+rVV10": -0.77, "optB88-vdW": -0.67, "RPBE": -0.66}}, {"step": "H* + O* → OH*", "times": "10", "rev-vdW-DF2": [0.73, 1.64, -3.7, -0.7, 1.5], "r²SCAN+rVV10": [0.81, 1.77, -5.1, -1.8, 0.5], "optB88-vdW": [0.7, 1.64, -3.7, -0.7, 1.5], "RPBE": [0.67, 1.62, -3.5, -0.5, 1.6], "bonds_at_the_saddle": "O–H 1.33 Å", "log10_prefactor": 13.8}, {"step": "2 OH* → H2O* + O*", "times": "5", "rev-vdW-DF2": [-0.2, 0.33, 9.9, 10.3, 10.6], "r²SCAN+rVV10": [-0.18, 0.43, 8.9, 9.5, 10.0], "optB88-vdW": [-0.21, 0.33, 9.9, 10.4, 10.7], "RPBE": [-0.39, 0.18, 11.5, 11.7, 11.8], "bonds_at_the_saddle": "O–H 1.30 Å, H–O 1.16 Å", "log10_prefactor": 13.3}, {"step": "H2O* → H2O(g)", "times": "5", "rev-vdW-DF2": [0.61, 0.61, 9.0, 9.9, 10.6], "r²SCAN+rVV10": [0.74, 0.74, 7.6, 8.8, 9.6], "optB88-vdW": [0.61, 0.61, 9.0, 10.0, 10.6], "RPBE": [0.17, 0.17, 13.0, 13.1, 13.1], "log10_prefactor": 15.3}]}]}, "competing_reactions": {"fastest_steps_of_each_reactant_and_ligand": {"Ru(dmbd)(CO)3*": [{"step": "Ru(dmbd)(CO)3* → Ru(CH3C(CH)C(CH2)CH3)(CO)3* + H*", "values": "as above"}, {"step": "Ru(dmbd)(CO)3* → Ru(dmbd)(CO)2* + CO*", "rev-vdW-DF2": [-0.43, 0.2, 10.1, 10.6, 10.9], "r²SCAN+rVV10": [-0.44, 0.17, 10.5, 10.9, 11.1], "optB88-vdW": [-0.41, 0.27, 9.4, 10.0, 10.4], "RPBE": [-0.95, 0.0, 12.6, 12.6, 12.6], "bonds_at_the_saddle": "Ru–C 2.49 Å", "log10_prefactor": 12.4}, {"step": "Ru(dmbd)(CO)3* → Ru(CO)3* + dmbd*", "note": "Its top isn't a converged saddle, but is held where a learned potential's was.", "rev-vdW-DF2": [-0.54, 0.3, 2.7, 4.3], "r²SCAN+rVV10": [-0.63, 1.33, -0.3, 2.1, 3.9], "optB88-vdW": [-0.34, 1.31, -0.1, 2.3, 4.0], "RPBE": [-0.5, 1.12, 1.9, 4.0, 5.4], "log10_prefactor": 13.8}, {"step": "Ru(dmbd)(CO)3* → Ru(dmbd)(CO)3(g)", "rev-vdW-DF2": [3.77, 3.77, -20.1, -13.1, -8.2], "r²SCAN+rVV10": [4.39, 4.39, -26.7, -18.5, -12.8], "optB88-vdW": [3.63, 3.63, -18.7, -11.9, -7.1], "RPBE": [0.92, 0.92, 10.2, 12.0, 13.1], "log10_prefactor": 20.1}], "O2*": [{"step": "O2* → 2 O*", "note": "Its lowest proposed path had no saddle. Any further barrier is the height of a pose on that path over the lowest one.", "rev-vdW-DF2": [-5.12, 0.0, 13.0, 13.1, 13.1], "r²SCAN+rVV10": [-5.59, 0.0, 13.0, 13.1, 13.1], "optB88-vdW": [-5.11, 0.0, 13.0, 13.1, 13.1], "RPBE": [-4.73, 0.0, 13.0, 13.1, 13.1], "log10_prefactor": 13.1}, {"step": "O2* → O2(g)", "rev-vdW-DF2": [1.0, 1.0, 5.8, 7.5, 8.7], "r²SCAN+rVV10": [0.82, 0.82, 7.7, 9.1, 10.1], "optB88-vdW": [1.02, 1.02, 5.5, 7.3, 8.5], "RPBE": [0.36, 0.36, 12.6, 13.1, 13.1], "log10_prefactor": 16.3}], "H2*": [{"step": "H2* → 2 H*", "rev-vdW-DF2": [-0.71, 0.04, 13.0, 13.1, 13.1], "r²SCAN+rVV10": [-0.77, 0.02, 13.0, 13.1, 13.1], "optB88-vdW": [-0.67, 0.05, 13.0, 13.1, 13.1], "RPBE": [-0.66, 0.04, 13.0, 13.1, 13.1], "bonds_at_the_saddle": "H–H 1.18 Å", "log10_prefactor": 13.4}, {"step": "H2* → H2(g)", "values": "as above"}], "dmbd*": [{"step": "dmbd* → CH3C(CH)C(CH2)CH3* + H*", "rev-vdW-DF2": [-0.42, 0.22, 11.9, 12.1, 12.3], "r²SCAN+rVV10": [-0.47, 0.22, 11.8, 12.1, 12.3], "optB88-vdW": [-0.37, 0.27, 11.4, 11.7, 11.9], "RPBE": [-0.39, 0.25, 11.5, 11.8, 12.0], "bonds_at_the_saddle": "C–H 1.56 Å", "log10_prefactor": 14.0}, {"step": "dmbd* + O* → CH3C(CH)C(CH2)CH3* + OH*", "rev-vdW-DF2": [0.31, 1.32, 0.5, 2.8, 4.4], "r²SCAN+rVV10": [0.34, 1.42, -0.6, 1.9, 3.6], "optB88-vdW": [0.32, 1.37, 0.0, 2.3, 4.0], "RPBE": [0.28, 1.35, 0.2, 2.6, 4.2], "bonds_at_the_saddle": "C–H 1.50 Å, H–O 1.28 Å", "log10_prefactor": 14.4}, {"step": "dmbd* → dmbd(g)", "rev-vdW-DF2": [2.54, 2.54, -9.0, -4.2, -0.8], "r²SCAN+rVV10": [2.95, 2.95, -13.4, -7.8, -3.9], "optB88-vdW": [2.28, 2.28, -6.2, -1.9, 1.1], "RPBE": [0.68, 0.68, 10.8, 12.2, 13.1], "log10_prefactor": 18.2}], "CO*": [{"step": "CO* → CO(g)", "values": "as above"}, {"step": "CO* → C* + O*", "rev-vdW-DF2": [-0.25, 2.03, -8.7, -5.1, -2.5], "r²SCAN+rVV10": [-0.44, 2.07, -9.1, -5.4, -2.8], "optB88-vdW": [-0.18, 2.13, -9.8, -5.9, -3.2], "RPBE": [0.21, 2.42, -12.9, -8.5, -5.4], "bonds_at_the_saddle": "C–O 1.77 Å", "log10_prefactor": 12.8}]}, "the_precursor_alone": {"about": "One dose and purge of the precursor on the clean face at 400 °C, in rev-vdW-DF2's simulation.", "gases_given_off_less_taken_up_per_nm2": {"H2(g)": 8.7, "CO(g)": 8.7, "Ru(dmbd)(CO)3(g)": -2.9, "C2H2(g)": 0.25}, "left_on_each_nm2": {"CH3C(C)CCH*": 2.7, "C2*": 1.5, "CH*": 0.096, "CHC*": 0.061}, "one_of_its_routes": "Ru(dmbd)(CO)3(g) → Ru(s) + CH3C(C)CCH* + 1/2 C2H2(g) + 3 CO(g) + 5/2 H2(g)", "steps": [{"step": "Ru(dmbd)(CO)3(g) → Ru(dmbd)(CO)3*", "values": "as above"}, {"step": "Ru(dmbd)(CO)3* → Ru(CH3C(CH)C(CH2)CH3)(CO)3* + H*", "values": "as above"}, {"step": "Ru(CH3C(CH)C(CH2)CH3)(CO)3* → Ru(CO)3* + CH3C(CH)C(CH2)CH3*", "values": "as above"}, {"step": "CH3C(CH)C(CH2)CH3* → CH3C(C)C(CH2)CH3* + H*", "values": "as above"}, {"step": "CH3C(C)C(CH2)CH3* → CH3C(C)C(CH)CH3* + H*", "values": "as above"}, {"step": "CH3C(C)C(CH)CH3* → CH3C(C)CCH3* + CH*", "rev-vdW-DF2": [0.05, 0.79, 4.9, 6.4, 7.4], "r²SCAN+rVV10": [-0.07, 0.83, 4.5, 6.0, 7.1], "optB88-vdW": [0.05, 0.81, 4.8, 6.2, 7.3], "RPBE": [0.14, 0.83, 4.5, 6.0, 7.1], "bonds_at_the_saddle": "C–C 1.94 Å", "log10_prefactor": 13.3}, {"step": "Ru(CO)3* → Ru(CO)2* + CO*", "values": "as above"}, {"step": "CH3C(C)CCH3* → CH3C(C)CCH2* + H*", "rev-vdW-DF2": [-0.33, 0.33, 10.5, 10.9, 11.2], "r²SCAN+rVV10": [-0.35, 0.35, 10.2, 10.7, 11.1], "optB88-vdW": [-0.26, 0.41, 9.7, 10.2, 10.7], "RPBE": [-0.22, 0.42, 9.6, 10.2, 10.6], "bonds_at_the_saddle": "C–H 1.55 Å", "log10_prefactor": 13.8}, {"step": "CH3C(C)CCH2* → CH3C(C)CCH* + H*", "rev-vdW-DF2": [-0.32, 0.38, 10.3, 10.9, 11.2], "r²SCAN+rVV10": [-0.39, 0.34, 10.7, 11.2, 11.5], "optB88-vdW": [-0.21, 0.48, 9.3, 10.0, 10.5], "RPBE": [-0.26, 0.42, 9.9, 10.5, 10.9], "bonds_at_the_saddle": "C–H 1.52 Å", "log10_prefactor": 14.2}, {"step": "Ru(CO)2* → Ru(CO)* + CO*", "values": "as above"}, {"step": "Ru(CO)* → Ru* + CO*", "values": "as above"}, {"step": "CO* → CO(g)", "times": "3", "values": "as above"}, {"step": "2 CH* → C2H2*", "times": "1/2", "rev-vdW-DF2": [0.42, 1.22, -0.2, 2.1, 3.7], "r²SCAN+rVV10": [0.53, 1.34, -1.6, 1.0, 2.7], "optB88-vdW": [0.45, 1.23, -0.4, 2.0, 3.6], "RPBE": [0.38, 1.17, 0.3, 2.5, 4.1], "bonds_at_the_saddle": "C–C 2.09 Å", "log10_prefactor": 12.8}, {"step": "C2H2* → C2H2(g)", "times": "1/2", "rev-vdW-DF2": [3.22, 3.22, -17.1, -11.2, -7.1], "r²SCAN+rVV10": [3.5, 3.5, -20.1, -13.7, -9.2], "optB88-vdW": [3.0, 3.0, -14.8, -9.3, -5.5], "RPBE": [2.42, 2.42, -8.7, -4.2, -1.1], "log10_prefactor": 17.1}, {"step": "2 H* → H2*, with no saddle by assumption", "times": "5/2", "values": "as above"}, {"step": "H2* → H2(g)", "times": "5/2", "values": "as above"}, {"step": "Ru* → Ru(s)", "values": "as above"}]}, "by_thermodynamics": {"about": "Each reactant's most favourable overall reaction by itself or with the film, whatever its rate, among the calculated solids and this network's gases, by rev-vdW-DF2's free energy at 300 °C.", "Ru(dmbd)(CO)3": {"reaction": "Ru(dmbd)(CO)3(g) → Ru(s) + 5 C(s) + 3/2 CO2(g) + 5/2 CH4(g)", "electronic energy, and free energy at 200, 300 and 400 °C with each gas at 1 bar, in eV": {"rev-vdW-DF2": [-3.3, -4.96, -5.27, -5.58], "r²SCAN+rVV10": [-3.36, -5.02, -5.33, -5.63], "optB88-vdW": [-3.24, -4.9, -5.21, -5.51], "RPBE": [-2.76, -4.42, -4.73, -5.03]}, "agreement": "The functionals agree on the sign at 300 °C, where they differ by up to 0.60 eV, or 12% of its mean size."}, "O2": {"reaction": "Ru(s) + O2(g) → RuO2(s)", "electronic energy, and free energy at 200, 300 and 400 °C with each gas at 1 bar, in eV": {"rev-vdW-DF2": [-3.52, -2.56, -2.37, -2.18], "r²SCAN+rVV10": [-3.73, -2.77, -2.58, -2.4], "optB88-vdW": [-3.79, -2.83, -2.64, -2.45], "RPBE": [-2.5, -1.54, -1.35, -1.16]}, "agreement": "The functionals agree on the sign at 300 °C, where they differ by up to 1.29 eV, or 58% of its mean size."}, "H2": "none"}, "decomposition_in_the_gas": {"method": "Single points in Gaussian bases in our DFT code, on PBE0-D3(BJ) structures, for the single steps that a search with the learned potential OrbMol-v2 found likeliest. Saddles have transition-state theory's rates, and bonds that break without one a ceiling, from rejoining at every collision. The rates are for 10 Pa of the vapour in 100 Pa of N2, and are forward ones alone, so less is lost where the products rejoin. Surfaces, chains and routes of several steps aren't counted, and can be far faster. Against 5 measured rates of silanes' and aluminium alkyls' eliminations at high pressure, the rates were off by a mean factor of 18.1 in ωB97M-V, 19.8 in PBE0-D3(BJ) and 86.0 in r²SCAN-D4. As free-energy barriers, in ωB97M-V, 8 differences between them of over 0.2 eV (0.68 on average) were 29% off, and 100% had the right sign. So ωB97M-V missed our pass mark (tenfold, with differences under 50% off and 85% right in sign). No transition metal's rate was checked, nor the slowing at low pressure. These rates aren't in the simulation.", "Ru(dmbd)(CO)3": {"fastest_at_400_°C": "Ru(dmbd)(CO)3 → Ru(dmbd)(CO)2 + CO", "log10 of a ceiling on the calculated channels' forward rate per second at 200, 300 and 400 °C": {"ωB97M-V": [0.7, 3.8, 5.8], "PBE0-D3(BJ)": [-1.4, 2.1, 4.5], "r²SCAN-D4": [-1.9, 1.7, 4.2], "ωB97M(2)": [-1.0, 2.4, 4.8], "CCSD(T)": [0.2, 3.4, 5.5]}}, "O2": {"fastest_at_400_°C": "O2 → 2 O", "log10 of a ceiling on the calculated channels' forward rate per second at 200, 300 and 400 °C": {"ωB97M-V": [-48.3, -38.7, -32.0], "PBE0-D3(BJ)": [-49.1, -39.4, -32.5], "r²SCAN-D4": [-51.4, -41.2, -34.1], "ωB97M(2)": [-47.9, -38.4, -31.7], "CCSD(T)": [-45.8, -36.6, -30.2]}}, "H2": {"fastest_at_400_°C": "H2 → 2 H", "log10 of a ceiling on the calculated channels' forward rate per second at 200, 300 and 400 °C": {"ωB97M-V": [-39.8, -31.6, -25.8], "PBE0-D3(BJ)": [-38.0, -30.1, -24.5], "r²SCAN-D4": [-39.4, -31.3, -25.6], "ωB97M(2)": [-39.8, -31.6, -25.8], "CCSD(T)": [-40.2, -31.9, -26.1]}}}}, "simulated_growth": {"about": "Simulated every 25 °C. Growth is the metal's atoms a nm² in the last cycle, and counts from 0.15. It's unlimited, as in chemical vapour deposition, if it's over 30 or if a dose of the precursor by itself still deposits over a quarter as much after 200 to 1,900 s of it, on the shared steps, which lack any traps or routes that this cycle's add. That deposit may then still be changing, by tenfold or more. What one reactant deposits otherwise is named at about that share, and etching is a net loss of the metal. Such rates assume an endless supply of gas. Self-limited growth needn't be saturated, since the cycle may clear the residues that stop a reactant by itself. A window is where growth is self-limited, the metal's share of the deposit is within 9 at.% of the film's, the precursor doesn't go on depositing with its residues, and no foreign solid is named. One is named only if it's favoured at the end of every dose (in unlimited growth, of the precursor's), among the elements and the incomplete set of compounds, nearly all binary, that were calculated. The face also has to hold over one atom a nm² of each of its foreign elements, even if only in whole ligands, so a solid may be favoured within a window too. Of several, the one that gains most for each of its atoms is named, though another may be more stable. All four functionals put every checked deposition from a halide, a carbonyl or RuO4 too far uphill, by about half of its enthalpy's mean size, so a lack of growth, or etching, may be false even where they agree.", "doubt": "The precursor's carbon has no sink in the model's main runs, so any that stays shuts the face, and limits the growth by assumption. A lack of deposition by the precursor alone, or a window's upper end, is therefore no sign that it's stable. In the other limit, if its carbon can also become graphite with no barrier, which may be too easy, the precursor alone first goes on depositing at 275 °C in rev-vdW-DF2. Only bare C atoms and chains become graphite, so any other fragments can jam the face, and delay that by over 100 K. RuO2 leaves as fast as its vapour pressure in the model allows at 500 °C in RPBE. That rate is an upper bound, and the pressure can be several powers of ten off, so any etching, onset or end of growth there is unsure. Whether rev-vdW-DF2 has a window rests on which adsorbates are assumed to crowd each other.", "rev-vdW-DF2": {"outcomes": {"50 to 125 °C": "no growth of Ru, with solid RuO2 favoured", "150 °C": "no growth of Ru", "175 to 650 °C": "self-limited growth"}, "°C": [100, 150, 200, 250, 300, 350, 400], "Ru in a cycle": [0, 0.1, 2.9, 2.9, 2.9, 2.9, 2.9], "Ru from the precursor alone, with no sink for its carbon": [0.0057, 0, 0, 0, 0, 0, 0.035], "the same if its residues can form solids": [0.0057, 0, 0, 0, 0, 0, 0.06], "Ru from the precursor alone, if its residues can form solids, and its carbon graphite, with no barrier": [0.013, 0, 0, 0.0069, 3.7, 5.2, 38], "C left in broken ligands by its first dose": [9.9, 16, 17, 18, 17, 17, 17], "at_150_°C_where_the_cycles_give_no_growth": {"left_on_each_nm2": {"O*": 13, "CHCCC*": 3.9, "H*": 0.49, "CH2C(C)CC*": 0.2}, "most_limiting_step": "CHCCC* → CHC* + C2*, in the dose and purge of O2. Its barrier on the bare face is 1.25 eV. Made ten times faster both ways, it raises the growth a few cycles later from 0.1 to 0.96, the most of 41 tried that pile up no residue. Over the last 20 of 200 more cycles the mean growth is 0.96 with that haste, and 0.1 without."}}, "r²SCAN+rVV10": {"outcomes": {"50 to 175 °C": "no growth of Ru, with solid RuO2 favoured", "200 to 500 °C": "self-limited growth", "525 to 650 °C": "self-limited growth; the precursor by itself deposits more if its residues can form RuC (which is unstable to its elements at 300 °C, and so stands for an impure film)"}, "°C": [100, 150, 200, 250, 300, 350, 400], "Ru in a cycle": [0, 0, 1.7, 3.0, 3.0, 3.0, 3.0], "Ru from the precursor alone, with no sink for its carbon": [0.008, 0, 0, 0, 0, 0, 0.0066], "Ru from the precursor alone, if its residues can form solids, and its carbon graphite, with no barrier": [0.0092, 0, 0, 0, 3.7, 4.0, 9.9], "C left in broken ligands by its first dose": [10, 12, 18, 18, 18, 17, 17], "at_175_°C_where_the_cycles_give_no_growth": {"left_on_each_nm2": {"O*": 14, "H*": 3.1, "CH2C(C)CC*": 2.5, "CHCCC*": 1.1}, "most_limiting_step": "The face is still slowly filling with C, of which the doses remove less than they bring."}}, "optB88-vdW": {"outcomes": {"50 to 150 °C": "no growth of Ru, with solid RuO2 favoured", "175 °C": "no growth of Ru", "200 to 475 °C": "self-limited growth", "500 to 650 °C": "self-limited growth; the precursor by itself deposits more if its residues can form RuC (which is unstable to its elements at 300 °C, and so stands for an impure film)"}, "°C": [100, 150, 200, 250, 300, 350, 400], "Ru in a cycle": [0, 0, 1.1, 2.9, 2.9, 2.9, 2.9], "Ru from the precursor alone, with no sink for its carbon": [0, 0, 0, 0, 0, 0.011, 0.17], "the same if its residues can form solids": [0, 0, 0, 0, 0, 0.012, 0.24], "Ru from the precursor alone, if its residues can form solids, and its carbon graphite, with no barrier": [0, 0, 0, 0, 3.6, 4.8, 28], "C left in broken ligands by its first dose": [10, 17, 17, 17, 17, 17, 17], "at_175_°C_where_the_cycles_give_no_growth": {"left_on_each_nm2": {"O*": 10, "CHCCC*": 4.2, "C*": 0.083}, "most_limiting_step": "CHCCC* → CHC* + C2*, in the dose and purge of O2. Its barrier on the bare face is 1.34 eV. Made ten times faster both ways, it raises the growth a few cycles later from 0.086 to 1.7, the most of 39 tried that pile up no residue. Over the last 20 of 200 more cycles the mean growth is 1.8 with that haste, and 0.086 without."}}, "RPBE": {"outcomes": {"50 to 125 °C": "no growth of Ru, with solid RuO2 favoured", "150 °C": "no growth of Ru, with solid C favoured", "175 to 450 °C": "self-limited growth", "475 to 650 °C": "etching"}, "°C": [100, 150, 200, 250, 300, 350, 400], "Ru in a cycle": [0, 0, 2.1, 1.9, 1.9, 1.7, 0.76], "Ru from the precursor alone, with no sink for its carbon": [0, 0, 0, 0, 0, 0, 0], "Ru from the precursor alone, if its residues can form solids, and its carbon graphite, with no barrier": [0, 0, 0.59, 4.9, 51, 190, 560], "C left in broken ligands by its first dose": [6.9, 11, 12, 11, 8.9, 5.8, 4.1], "at_150_°C_where_the_cycles_give_no_growth": {"left_on_each_nm2": {"O*": 14, "CHCCC*": 2.5, "RuO(dmbd)*": 0.95}, "most_limiting_step": "H* + O* → OH*, in the dose and purge of H2. Its barrier on the bare face is 1.62 eV. Made ten times faster both ways, it raises the growth a few cycles later from 0.00055 to 0.11, the most of 26 tried that pile up no residue. Over the last 20 of 200 more cycles the mean growth is 0.051 with that haste, and 0.00052 without."}}, "rev-vdW-DF2, if every adsorbate crowds every other": {"50 to 200 °C": "no growth of Ru, with solid RuO2 favoured", "225 to 300 °C": "no growth of Ru, with solid C favoured", "325 to 425 °C": "self-limited growth, with solid C favoured", "450 to 650 °C": "unlimited growth, with solid C favoured; the precursor by itself deposits more if its residues can form RuC (which is unstable to its elements at 300 °C, and so stands for an impure film)"}}, "one_simulated_cycle": {"about": "Cycle 3 of rev-vdW-DF2's simulation at 300 °C, on each nm². Only the largest amounts are given.", "doses": [{"dose": "Ru(dmbd)(CO)3", "gases_given_off_less_taken_up": {"CO(g)": 8.7, "H2(g)": 8.7, "Ru(dmbd)(CO)3(g)": -2.9}, "left_after_its_purge": {"O*": 3.6, "CH2C(C)C(C)CH2*": 2.9}}, {"dose": "O2", "gases_given_off_less_taken_up": {"O2(g)": -23, "CO2(g)": 17, "H2(g)": 5.5, "CO(g)": 0.22, "H2O(g)": 0.2}, "left_after_its_purge": {"O*": 16}}, {"dose": "H2", "gases_given_off_less_taken_up": {"H2(g)": -12, "H2O(g)": 12}, "left_after_its_purge": {"O*": 3.7}}]}, "simulated_window_up_to_400_°C": {"rev-vdW-DF2": "175 to 400 °C", "r²SCAN+rVV10": "200 to 400 °C", "optB88-vdW": "200 to 400 °C", "RPBE": "175 to 400 °C", "agreement": "All have one, and share 200 to 400 °C.", "rev-vdW-DF2, if every adsorbate crowds every other": "none", "what the precursor's own deposition leaves of each window if its carbon can also become graphite with no barrier": {"rev-vdW-DF2": "175 to 250 °C", "r²SCAN+rVV10": "200 to 250 °C", "optB88-vdW": "200 to 250 °C", "RPBE": "175 °C"}, "caveat": "Within rev-vdW-DF2's window, a long dose of the precursor by itself favours solid C. It might go on decomposing on that solid, which the model can't show, so a real window may end far lower.", "solids_within_a_cycle": "At 300 °C rev-vdW-DF2 favours solid C after Ru(dmbd)(CO)3, by 0.78 eV an atom; and RuO2 after O2, by 0.68 eV an atom. The model keeps such atoms on top, for another dose to remove, so a real film may be less pure, or that solid."}}